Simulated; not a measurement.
{"material": "amorphous Ti₀.₈Al₀.₂O₁.₉ on 4H-SiC", "family": "amorphous insulators on GaN and silicon carbide", "design": {"channel": "4H-SiC", "host": "Ti", "guest": "Al", "share": 0.2, "nitrogen": 0}, "what": "one periodic stack of amorphous Ti₀.₈Al₀.₂O₁.₉ and 4H-SiC(0001), with two interfaces", "formula": "Al6Ti24C120H24O69Si120", "method": "Quenched from the melt with the learned potential PET-MAD, and partly relaxed in r²SCAN with the channel's inner planes held. The barriers use this stack's line-up, HSE06 edges for the channel, and dielectric-dependent PBE0 edges for the vibrating glass. The channel is two mirrored halves, whose backs are capped with hydrogen and face each other across a gap.", "check_against_measurements": {"summary": "Barriers for holes were compared with 18 photoemission values from three groups, mostly of simple oxides on GaN. A change of insulator within one group's values was 0.63 eV off, against 1.03 eV for predicting no change, but among the metal oxides alone it was hardly better than predicting no change. Barriers for electrons failed the same check (1.6 eV off, no better than no change), and oxynitrides, the interface's own dipole and the other properties are unchecked.", "properties": {"barrier for holes": {"bar": "missed, with an error in a change of 0.63 eV, where 0.5 was allowed and predicting no change gives 1.03", "least_change_taken_as_resolved": "0.65 eV"}}, "failed": {"barrier for electrons": "an error in a change of 1.63 eV, against a bar of 0.50 and 1.60 for predicting no change"}}, "known_limit": "Against 12 measured cases on GaN and SiC, ten of this method's conduction edges were within about 0.8 eV, as often high as low. MgO's was about 3 eV too low, and that of an oxide of Al and Ti 1.5 eV too high. So a change in the barrier for electrons between insulators was no better than predicting none.", "caveats": ["By our own rule, a cell is partly crystallised if its cations' strongest Bragg peak is over half a perfect crystal's. Glassy ones have 0.15 to 0.4 of it, and some lie between.", "The hybrid's gaps of these glasses can miss those of real films by about 2 eV either way. Silica's is 9.9 eV against a measured 8.9 (Afanas'ev and Stesmans, 2000), and MgO's barriers on GaN are 2.3 eV for holes and 0.1 for electrons, against a measured 1.2 and 2.8 (Supardan and colleagues, 2019)."], "why_null": "On GaN, this method put the conduction edge about 3 eV too low for MgO, and 1.5 eV too high for an oxide of Al and Ti, so it gives no barrier for electrons for insulators like those.", "quench_ps": 14.1, "partly_crystallised": false, "strongest_bragg_peak_of_the_cations": 0.305, "barriers_ev": {"electrons": null, "holes": 1.88}, "r2scan_gap_at_one_k_point_ev": 1.783, "largest_force_left_ev_angstrom": 0.069, "structure_from_learned_potential": {"lattice_angstrom": [[9.228, 5.328, 0.0], [-9.228, 5.328, 0.0], [0.0, 0.0, 42.56]], "sites_fractional": [["Si", 0.9958, 0.4991, 0.6443], ["Si", 0.1621, 0.833, 0.6437], ["Si", 0.9988, 0.0005, 0.6425], ["Si", 0.1664, 0.3297, 0.6442], ["Si", 0.3293, 0.6645, 0.6433], ["Si", 0.3298, 0.1637, 0.6433], ["Si", 0.5025, 0.5035, 0.6455], ["Si", 0.6678, 0.8368, 0.6432], ["Si", 0.493, 0.9996, 0.6447], ["Si", 0.6625, 0.3378, 0.6463], ["Si", 0.8311, 0.6714, 0.6442], ["Si", 0.8323, 0.1679, 0.6427], ["C", 0.1633, 0.666, 0.6293], ["C", 0.3293, 0.9983, 0.6283], ["C", 0.1654, 0.1652, 0.6281], ["C", 0.3333, 0.4991, 0.6299], ["C", 0.4983, 0.8343, 0.6299], ["C", 0.4968, 0.334, 0.63], ["C", 0.6649, 0.6687, 0.6288], ["C", 0.8325, 0.0016, 0.6279], ["C", 0.6632, 0.1691, 0.6308], ["C", 0.8297, 0.5017, 0.63], ["C", 0.9973, 0.8332, 0.6284], ["C", 0.0006, 0.3346, 0.6294], ["Si", 0.1658, 0.6665, 0.5849], ["Si", 0.3325, 0.9996, 0.5846], ["Si", 0.1666, 0.1664, 0.5844], ["Si", 0.3336, 0.4995, 0.5852], ["Si", 0.4997, 0.8336, 0.5851], ["Si", 0.4996, 0.3337, 0.5854], ["Si", 0.6663, 0.6668, 0.5848], ["Si", 0.8332, 0.0001, 0.5843], ["Si", 0.6656, 0.1674, 0.5855], ["Si", 0.8323, 0.5002, 0.5854], ["Si", 0.9995, 0.8331, 0.5845], ["Si", 0.0004, 0.3337, 0.585], ["C", 0.1667, 0.5, 0.5701], ["C", 0.3333, 0.8333, 0.5701], ["C", 0.1667, 1.0, 0.5701], ["C", 0.3333, 0.3333, 0.5701], ["C", 0.5, 0.6667, 0.5701], ["C", 0.5, 0.1667, 0.5701], ["C", 0.6667, 0.5, 0.5701], ["C", 0.8333, 0.8333, 0.5701], ["C", 0.6667, 1.0, 0.5701], ["C", 0.8333, 0.3333, 0.5701], ["C", 0.0, 0.6667, 0.5701], ["C", 0.0, 0.1667, 0.5701], ["Si", 0.1667, 0.5, 0.5256], ["Si", 0.3333, 0.8333, 0.5256], ["Si", 0.1667, 1.0, 0.5256], ["Si", 0.3333, 0.3333, 0.5256], ["Si", 0.5, 0.6667, 0.5256], ["Si", 0.5, 0.1667, 0.5256], ["Si", 0.6667, 0.5, 0.5256], ["Si", 0.8333, 0.8333, 0.5256], ["Si", 0.6667, 1.0, 0.5256], ["Si", 0.8333, 0.3333, 0.5256], ["Si", 0.0, 0.6667, 0.5256], ["Si", 0.0, 0.1667, 0.5256], ["C", 0.1667, 0.6667, 0.5108], ["C", 0.3333, 0.0, 0.5108], ["C", 0.1667, 0.1667, 0.5108], ["C", 0.3333, 0.5, 0.5108], ["C", 0.5, 0.8333, 0.5108], ["C", 0.5, 0.3333, 0.5108], ["C", 0.6667, 0.6667, 0.5108], ["C", 0.8333, 0.0, 0.5108], ["C", 0.6667, 0.1667, 0.5108], ["C", 0.8333, 0.5, 0.5108], ["C", 0.0, 0.8333, 0.5108], ["C", 0.0, 0.3333, 0.5108], ["Si", 0.1667, 0.6667, 0.4664], ["Si", 0.3333, 0.0, 0.4664], ["Si", 0.1667, 0.1667, 0.4664], ["Si", 0.3333, 0.5, 0.4664], ["Si", 0.5, 0.8333, 0.4664], ["Si", 0.5, 0.3333, 0.4664], ["Si", 0.6667, 0.6667, 0.4664], ["Si", 0.8333, 0.0, 0.4664], ["Si", 0.6667, 0.1667, 0.4664], ["Si", 0.8333, 0.5, 0.4664], ["Si", 0.0, 0.8333, 0.4664], ["Si", 0.0, 0.3333, 0.4664], ["C", 1.0, 0.5, 0.4518], ["C", 0.1667, 0.8333, 0.4518], ["C", 0.0, 0.0, 0.4518], ["C", 0.1667, 0.3333, 0.4518], ["C", 0.3333, 0.6667, 0.4518], ["C", 0.3333, 0.1667, 0.4518], ["C", 0.5, 0.5, 0.4518], ["C", 0.6667, 0.8333, 0.4518], ["C", 0.5, 1.0, 0.4518], ["C", 0.6667, 0.3333, 0.4518], ["C", 0.8333, 0.6667, 0.4518], ["C", 0.8333, 0.1667, 0.4518], ["Si", 1.0, 0.5, 0.4073], ["Si", 0.1667, 0.8333, 0.4073], ["Si", 0.0, 0.0, 0.4073], ["Si", 0.1667, 0.3333, 0.4073], ["Si", 0.3333, 0.6667, 0.4073], ["Si", 0.3333, 0.1667, 0.4073], ["Si", 0.5, 0.5, 0.4073], ["Si", 0.6667, 0.8333, 0.4073], ["Si", 0.5, 1.0, 0.4073], ["Si", 0.6667, 0.3333, 0.4073], ["Si", 0.8333, 0.6667, 0.4073], ["Si", 0.8333, 0.1667, 0.4073], ["C", 0.1667, 0.6667, 0.3924], ["C", 0.3333, 0.0, 0.3924], ["C", 0.1667, 0.1667, 0.3924], ["C", 0.3333, 0.5, 0.3924], ["C", 0.5, 0.8333, 0.3924], ["C", 0.5, 0.3333, 0.3924], ["C", 0.6667, 0.6667, 0.3924], ["C", 0.8333, 0.0, 0.3924], ["C", 0.6667, 0.1667, 0.3924], ["C", 0.8333, 0.5, 0.3924], ["C", 0.0, 0.8333, 0.3924], ["C", 0.0, 0.3333, 0.3924], ["H", 0.1667, 0.6667, 0.3673], ["H", 0.3333, 0.0, 0.3673], ["H", 0.1667, 0.1667, 0.3673], ["H", 0.3333, 0.5, 0.3673], ["H", 0.5, 0.8333, 0.3673], ["H", 0.5, 0.3333, 0.3673], ["H", 0.6667, 0.6667, 0.3673], ["H", 0.8333, 0.0, 0.3673], ["H", 0.6667, 0.1667, 0.3673], ["H", 0.8333, 0.5, 0.3673], ["H", 0.0, 0.8333, 0.3673], ["H", 0.0, 0.3333, 0.3673], ["Si", 0.0042, 0.5076, 0.9981], ["Si", 0.1634, 0.8363, 0.0005], ["Si", 0.9992, 0.0001, 0.0029], ["Si", 0.1672, 0.3346, 0.9993], ["Si", 0.3315, 0.6744, 0.9992], ["Si", 0.3357, 0.1695, 0.0002], ["Si", 0.5044, 0.5053, 0.9982], ["Si", 0.6636, 0.835, 0.0006], ["Si", 0.5002, 0.0033, 0.0015], ["Si", 0.6678, 0.3356, 0.9994], ["Si", 0.8319, 0.6726, 0.999], ["Si", 0.8376, 0.1675, 0.9998], ["C", 0.1664, 0.6708, 0.0151], ["C", 0.3325, 0.002, 0.015], ["C", 0.1688, 0.1693, 0.015], ["C", 0.3345, 0.5046, 0.0123], ["C", 0.4986, 0.8363, 0.0153], ["C", 0.5016, 0.3371, 0.0142], ["C", 0.6666, 0.6698, 0.0149], ["C", 0.8318, 0.0002, 0.0156], ["C", 0.67, 0.1697, 0.0143], ["C", 0.8341, 0.504, 0.0126], ["C", 0.998, 0.8335, 0.0159], ["C", 0.0018, 0.3382, 0.0138], ["Si", 0.1666, 0.6672, 0.0591], ["Si", 0.333, 0.0002, 0.0593], ["Si", 0.1675, 0.1675, 0.0593], ["Si", 0.3336, 0.5009, 0.0582], ["Si", 0.4995, 0.8336, 0.0594], ["Si", 0.5004, 0.3343, 0.0588], ["Si", 0.6667, 0.667, 0.059], ["Si", 0.8326, 0.9998, 0.0596], ["Si", 0.6676, 0.1674, 0.059], ["Si", 0.8335, 0.5008, 0.0582], ["Si", 0.9993, 0.8327, 0.0597], ["Si", 0.0004, 0.3346, 0.0586], ["C", 0.1667, 0.5, 0.0738], ["C", 0.3333, 0.8333, 0.0738], ["C", 0.1667, 1.0, 0.0738], ["C", 0.3333, 0.3333, 0.0738], ["C", 0.5, 0.6667, 0.0738], ["C", 0.5, 0.1667, 0.0738], ["C", 0.6667, 0.5, 0.0738], ["C", 0.8333, 0.8333, 0.0738], ["C", 0.6667, 1.0, 0.0738], ["C", 0.8333, 0.3333, 0.0738], ["C", 0.0, 0.6667, 0.0738], ["C", 0.0, 0.1667, 0.0738], ["Si", 0.1667, 0.5, 0.1183], ["Si", 0.3333, 0.8333, 0.1183], ["Si", 0.1667, 1.0, 0.1183], ["Si", 0.3333, 0.3333, 0.1183], ["Si", 0.5, 0.6667, 0.1183], ["Si", 0.5, 0.1667, 0.1183], ["Si", 0.6667, 0.5, 0.1183], ["Si", 0.8333, 0.8333, 0.1183], ["Si", 0.6667, 1.0, 0.1183], ["Si", 0.8333, 0.3333, 0.1183], ["Si", 0.0, 0.6667, 0.1183], ["Si", 0.0, 0.1667, 0.1183], ["C", 0.1667, 0.6667, 0.1331], ["C", 0.3333, 0.0, 0.1331], ["C", 0.1667, 0.1667, 0.1331], ["C", 0.3333, 0.5, 0.1331], ["C", 0.5, 0.8333, 0.1331], ["C", 0.5, 0.3333, 0.1331], ["C", 0.6667, 0.6667, 0.1331], ["C", 0.8333, 0.0, 0.1331], ["C", 0.6667, 0.1667, 0.1331], ["C", 0.8333, 0.5, 0.1331], ["C", 0.0, 0.8333, 0.1331], ["C", 0.0, 0.3333, 0.1331], ["Si", 0.1667, 0.6667, 0.1775], ["Si", 0.3333, 0.0, 0.1775], ["Si", 0.1667, 0.1667, 0.1775], ["Si", 0.3333, 0.5, 0.1775], ["Si", 0.5, 0.8333, 0.1775], ["Si", 0.5, 0.3333, 0.1775], ["Si", 0.6667, 0.6667, 0.1775], ["Si", 0.8333, 0.0, 0.1775], ["Si", 0.6667, 0.1667, 0.1775], ["Si", 0.8333, 0.5, 0.1775], ["Si", 0.0, 0.8333, 0.1775], ["Si", 0.0, 0.3333, 0.1775], ["C", 1.0, 0.5, 0.1921], ["C", 0.1667, 0.8333, 0.1921], ["C", 0.0, 0.0, 0.1921], ["C", 0.1667, 0.3333, 0.1921], ["C", 0.3333, 0.6667, 0.1921], ["C", 0.3333, 0.1667, 0.1921], ["C", 0.5, 0.5, 0.1921], ["C", 0.6667, 0.8333, 0.1921], ["C", 0.5, 1.0, 0.1921], ["C", 0.6667, 0.3333, 0.1921], ["C", 0.8333, 0.6667, 0.1921], ["C", 0.8333, 0.1667, 0.1921], ["Si", 1.0, 0.5, 0.2366], ["Si", 0.1667, 0.8333, 0.2366], ["Si", 0.0, 0.0, 0.2366], ["Si", 0.1667, 0.3333, 0.2366], ["Si", 0.3333, 0.6667, 0.2366], ["Si", 0.3333, 0.1667, 0.2366], ["Si", 0.5, 0.5, 0.2366], ["Si", 0.6667, 0.8333, 0.2366], ["Si", 0.5, 1.0, 0.2366], ["Si", 0.6667, 0.3333, 0.2366], ["Si", 0.8333, 0.6667, 0.2366], ["Si", 0.8333, 0.1667, 0.2366], ["C", 0.1667, 0.6667, 0.2515], ["C", 0.3333, 0.0, 0.2515], ["C", 0.1667, 0.1667, 0.2515], ["C", 0.3333, 0.5, 0.2515], ["C", 0.5, 0.8333, 0.2515], ["C", 0.5, 0.3333, 0.2515], ["C", 0.6667, 0.6667, 0.2515], ["C", 0.8333, 0.0, 0.2515], ["C", 0.6667, 0.1667, 0.2515], ["C", 0.8333, 0.5, 0.2515], ["C", 0.0, 0.8333, 0.2515], ["C", 0.0, 0.3333, 0.2515], ["H", 0.1667, 0.6667, 0.2766], ["H", 0.3333, 0.0, 0.2766], ["H", 0.1667, 0.1667, 0.2766], ["H", 0.3333, 0.5, 0.2766], ["H", 0.5, 0.8333, 0.2766], ["H", 0.5, 0.3333, 0.2766], ["H", 0.6667, 0.6667, 0.2766], ["H", 0.8333, 0.0, 0.2766], ["H", 0.6667, 0.1667, 0.2766], ["H", 0.8333, 0.5, 0.2766], ["H", 0.0, 0.8333, 0.2766], ["H", 0.0, 0.3333, 0.2766], ["O", 0.5314, 0.5227, 0.6838], ["Ti", 0.6513, 0.9072, 0.8234], ["O", 0.521, 0.9334, 0.8443], ["O", 0.1441, 0.8347, 0.9622], ["O", 0.3086, 0.9235, 0.7915], ["O", 0.1444, 0.5543, 0.9022], ["O", 0.0128, 0.1318, 0.7327], ["Ti", 0.0793, 0.4513, 0.7833], ["O", 0.6552, 0.3179, 0.9605], ["Ti", 0.44, 0.2133, 0.8499], ["O", 0.8334, 0.1559, 0.6808], ["O", 0.9811, 0.49, 0.6821], ["O", 0.5338, 0.7083, 0.7319], ["O", 0.8591, 0.1576, 0.9618], ["Al", 0.9511, 0.1694, 0.8345], ["Ti", 0.762, 0.2295, 0.7659], ["O", 0.8315, 0.6939, 0.6828], ["Ti", 0.9864, 0.8464, 0.9339], ["O", 0.7599, 0.061, 0.7422], ["O", 0.71, 0.3443, 0.7412], ["Ti", 0.3566, 0.6817, 0.7224], ["O", 0.339, 0.8358, 0.7364], ["O", 0.5113, 0.7014, 0.9123], ["Al", 0.9943, 0.8278, 0.709], ["Ti", 0.0105, 0.1601, 0.9398], ["O", 0.966, 0.6633, 0.7305], ["Ti", 0.5018, 0.8367, 0.934], ["Ti", 0.3116, 0.7645, 0.7834], ["O", 0.9695, 0.3359, 0.8475], ["O", 0.9553, 0.8604, 0.8578], ["O", 0.8305, 0.0889, 0.8003], ["Al", 0.1933, 0.1975, 0.8043], ["O", 0.5967, 0.1356, 0.7852], ["O", 0.114, 0.1558, 0.8435], ["O", 0.4956, 0.7826, 0.7923], ["O", 0.6333, 0.5473, 0.7393], ["O", 0.841, 0.8518, 0.7294], ["Ti", 0.5427, 0.3649, 0.7207], ["O", 0.5255, 0.5427, 0.8053], ["O", 0.35, 0.3171, 0.7311], ["O", 0.5007, 0.0112, 0.9623], ["O", 0.1558, 0.3109, 0.9608], ["O", 0.2476, 0.5747, 0.7555], ["Ti", 0.4601, 0.9779, 0.882], ["O", 0.9692, 0.3915, 0.7451], ["O", 0.0588, 0.0384, 0.786], ["O", 0.1566, 0.9865, 0.7262], ["O", 0.6487, 0.5713, 0.8928], ["O", 0.3189, 0.6535, 0.6813], ["O", 0.8157, 0.8365, 0.9136], ["Ti", 0.6051, 0.554, 0.8488], ["Ti", 0.6424, 0.6534, 0.9291], ["O", 0.9989, 0.9977, 0.9645], ["O", 0.5264, 0.518, 0.9602], ["Al", 0.4197, 0.1026, 0.7798], ["O", 0.1267, 0.3183, 0.7971], ["O", 0.837, 0.4166, 0.8829], ["Ti", 0.8381, 0.0259, 0.7074], ["O", 0.3246, 0.1525, 0.682], ["Ti", 0.3265, 0.9883, 0.7114], ["Ti", 0.8935, 0.9933, 0.7685], ["O", 0.0258, 0.5331, 0.96], ["O", 0.9978, 0.9999, 0.6811], ["O", 0.0892, 0.0369, 0.9103], ["O", 0.4639, 0.9924, 0.6824], ["O", 0.1569, 0.6219, 0.8052], ["O", 0.8127, 0.0185, 0.8556], ["O", 0.7509, 0.82, 0.7894], ["Ti", 0.1169, 0.0102, 0.869], ["O", 0.8304, 0.6942, 0.9603], ["O", 0.3281, 0.7033, 0.9609], ["O", 0.2932, 0.0208, 0.859], ["O", 0.9795, 0.2262, 0.904], ["O", 0.647, 0.7536, 0.8493], ["O", 0.615, 0.2351, 0.842], ["Ti", 0.588, 0.6645, 0.7742], ["O", 0.0407, 0.7448, 0.9101], ["O", 0.6569, 0.3558, 0.6848], ["O", 0.3378, 0.8375, 0.9093], ["Al", 0.8027, 0.8634, 0.8731], ["O", 0.1732, 0.3084, 0.6819], ["O", 0.4839, 0.1642, 0.8977], ["Ti", 0.1535, 0.6816, 0.9317], ["Ti", 0.8936, 0.4818, 0.72], ["O", 0.6413, 0.8273, 0.9624], ["O", 0.6855, 0.8442, 0.682], ["Ti", 0.988, 0.3903, 0.8893], ["O", 0.3544, 0.1683, 0.9614], ["O", 0.3626, 0.2004, 0.8054], ["O", 0.4395, 0.3744, 0.8578], ["O", 0.8709, 0.3713, 0.7983], ["O", 0.6035, 0.9951, 0.9064], ["O", 0.75, 0.5284, 0.8345], ["Al", 0.6722, 0.6888, 0.7069], ["Ti", 0.7989, 0.3882, 0.8401], ["O", 0.1505, 0.8381, 0.682], ["Ti", 0.1864, 0.1832, 0.7111], ["Ti", 0.5033, 0.1693, 0.9407], ["O", 0.4383, 0.142, 0.7385]]}, "structure_after_r2scan": {"lattice_angstrom": [[9.228, 5.328, 0.0], [-9.228, 5.328, 0.0], [0.0, 0.0, 42.56]], "sites_fractional": [["Si", 0.9966, 0.4977, 0.6442], ["Si", 0.1641, 0.8319, 0.6433], ["Si", 0.0002, 0.9991, 0.6425], ["Si", 0.1677, 0.3286, 0.6446], ["Si", 0.3305, 0.6631, 0.6432], ["Si", 0.3316, 0.1631, 0.6431], ["Si", 0.5038, 0.5024, 0.6453], ["Si", 0.6691, 0.8351, 0.6433], ["Si", 0.4944, 0.9978, 0.6441], ["Si", 0.6621, 0.3347, 0.6455], ["Si", 0.8329, 0.6694, 0.644], ["Si", 0.833, 0.1658, 0.6431], ["C", 0.1644, 0.6648, 0.6294], ["C", 0.3307, 0.9976, 0.6282], ["C", 0.1665, 0.1643, 0.6283], ["C", 0.334, 0.4979, 0.6301], ["C", 0.4995, 0.8326, 0.63], ["C", 0.4974, 0.333, 0.6297], ["C", 0.6668, 0.6678, 0.6289], ["C", 0.8336, 0.0003, 0.6282], ["C", 0.6645, 0.1672, 0.6307], ["C", 0.8304, 0.5, 0.6301], ["C", 0.9988, 0.8321, 0.6285], ["C", 0.0012, 0.333, 0.6299], ["Si", 0.166, 0.6662, 0.5849], ["Si", 0.3326, 0.9995, 0.5845], ["Si", 0.1667, 0.1662, 0.5845], ["Si", 0.3336, 0.4991, 0.5852], ["Si", 0.5, 0.8332, 0.5851], ["Si", 0.4995, 0.3335, 0.5851], ["Si", 0.6666, 0.6667, 0.5848], ["Si", 0.8334, 0.9998, 0.5844], ["Si", 0.666, 0.167, 0.5854], ["Si", 0.8324, 0.4999, 0.5853], ["Si", 0.9997, 0.833, 0.5845], ["Si", 0.0006, 0.3333, 0.5851], ["C", 0.1667, 0.5, 0.5701], ["C", 0.3333, 0.8333, 0.5701], ["C", 0.1667, 1.0, 0.5701], ["C", 0.3333, 0.3333, 0.5701], ["C", 0.5, 0.6667, 0.5701], ["C", 0.5, 0.1667, 0.5701], ["C", 0.6667, 0.5, 0.5701], ["C", 0.8333, 0.8333, 0.5701], ["C", 0.6667, 1.0, 0.5701], ["C", 0.8333, 0.3333, 0.5701], ["C", 0.0, 0.6667, 0.5701], ["C", 0.0, 0.1667, 0.5701], ["Si", 0.1667, 0.5, 0.5256], ["Si", 0.3333, 0.8333, 0.5256], ["Si", 0.1667, 1.0, 0.5256], ["Si", 0.3333, 0.3333, 0.5256], ["Si", 0.5, 0.6667, 0.5256], ["Si", 0.5, 0.1667, 0.5256], ["Si", 0.6667, 0.5, 0.5256], ["Si", 0.8333, 0.8333, 0.5256], ["Si", 0.6667, 1.0, 0.5256], ["Si", 0.8333, 0.3333, 0.5256], ["Si", 0.0, 0.6667, 0.5256], ["Si", 0.0, 0.1667, 0.5256], ["C", 0.1667, 0.6667, 0.5108], ["C", 0.3333, 0.0, 0.5108], ["C", 0.1667, 0.1667, 0.5108], ["C", 0.3333, 0.5, 0.5108], ["C", 0.5, 0.8333, 0.5108], ["C", 0.5, 0.3333, 0.5108], ["C", 0.6667, 0.6667, 0.5108], ["C", 0.8333, 0.0, 0.5108], ["C", 0.6667, 0.1667, 0.5108], ["C", 0.8333, 0.5, 0.5108], ["C", 0.0, 0.8333, 0.5108], ["C", 0.0, 0.3333, 0.5108], ["Si", 0.1667, 0.6667, 0.4664], ["Si", 0.3333, 0.0, 0.4664], ["Si", 0.1667, 0.1667, 0.4664], ["Si", 0.3333, 0.5, 0.4664], ["Si", 0.5, 0.8333, 0.4664], ["Si", 0.5, 0.3333, 0.4664], ["Si", 0.6667, 0.6667, 0.4664], ["Si", 0.8333, 0.0, 0.4664], ["Si", 0.6667, 0.1667, 0.4664], ["Si", 0.8333, 0.5, 0.4664], ["Si", 0.0, 0.8333, 0.4664], ["Si", 0.0, 0.3333, 0.4664], ["C", 1.0, 0.5, 0.4518], ["C", 0.1667, 0.8333, 0.4518], ["C", 0.0, 0.0, 0.4518], ["C", 0.1667, 0.3333, 0.4518], ["C", 0.3333, 0.6667, 0.4518], ["C", 0.3333, 0.1667, 0.4518], ["C", 0.5, 0.5, 0.4518], ["C", 0.6667, 0.8333, 0.4518], ["C", 0.5, 1.0, 0.4518], ["C", 0.6667, 0.3333, 0.4518], ["C", 0.8333, 0.6667, 0.4518], ["C", 0.8333, 0.1667, 0.4518], ["Si", 1.0, 0.5, 0.4073], ["Si", 0.1667, 0.8333, 0.4073], ["Si", 0.0, 0.0, 0.4073], ["Si", 0.1667, 0.3333, 0.4073], ["Si", 0.3333, 0.6667, 0.4073], ["Si", 0.3333, 0.1667, 0.4073], ["Si", 0.5, 0.5, 0.4073], ["Si", 0.6667, 0.8333, 0.4073], ["Si", 0.5, 1.0, 0.4073], ["Si", 0.6667, 0.3333, 0.4073], ["Si", 0.8333, 0.6667, 0.4073], ["Si", 0.8333, 0.1667, 0.4073], ["C", 0.1667, 0.6667, 0.3924], ["C", 0.3333, 0.0, 0.3924], ["C", 0.1667, 0.1667, 0.3924], ["C", 0.3333, 0.5, 0.3924], ["C", 0.5, 0.8333, 0.3924], ["C", 0.5, 0.3333, 0.3924], ["C", 0.6667, 0.6667, 0.3924], ["C", 0.8333, 0.0, 0.3924], ["C", 0.6667, 0.1667, 0.3924], ["C", 0.8333, 0.5, 0.3924], ["C", 0.0, 0.8333, 0.3924], ["C", 0.0, 0.3333, 0.3924], ["H", 0.1667, 0.6667, 0.3673], ["H", 0.3333, 0.0, 0.3673], ["H", 0.1667, 0.1667, 0.3673], ["H", 0.3333, 0.5, 0.3673], ["H", 0.5, 0.8333, 0.3673], ["H", 0.5, 0.3333, 0.3673], ["H", 0.6667, 0.6667, 0.3673], ["H", 0.8333, 0.0, 0.3673], ["H", 0.6667, 0.1667, 0.3673], ["H", 0.8333, 0.5, 0.3673], ["H", 0.0, 0.8333, 0.3673], ["H", 0.0, 0.3333, 0.3673], ["Si", 0.0048, 0.5045, 0.9986], ["Si", 0.1645, 0.8336, 0.0005], ["Si", 0.9997, 0.9977, 0.0024], ["Si", 0.1667, 0.3319, 0.9998], ["Si", 0.3324, 0.671, 0.9995], ["Si", 0.336, 0.167, 0.0002], ["Si", 0.5051, 0.5021, 0.9984], ["Si", 0.6645, 0.8325, 0.0009], ["Si", 0.5002, 0.0002, 0.0014], ["Si", 0.6671, 0.3324, 0.9994], ["Si", 0.8323, 0.6691, 0.9992], ["Si", 0.8364, 0.166, 0.0006], ["C", 0.1673, 0.6687, 0.0152], ["C", 0.3329, 0.9997, 0.0149], ["C", 0.1687, 0.1668, 0.0148], ["C", 0.3348, 0.5017, 0.0123], ["C", 0.4993, 0.8339, 0.0153], ["C", 0.5016, 0.3346, 0.0144], ["C", 0.6672, 0.6675, 0.015], ["C", 0.8328, 0.9987, 0.0155], ["C", 0.6691, 0.1671, 0.0145], ["C", 0.8343, 0.501, 0.0127], ["C", 0.9989, 0.8319, 0.0156], ["C", 0.0017, 0.3358, 0.0142], ["Si", 0.1668, 0.6669, 0.0591], ["Si", 0.3329, 0.9996, 0.0592], ["Si", 0.1675, 0.1668, 0.0592], ["Si", 0.3336, 0.5003, 0.0582], ["Si", 0.4995, 0.8332, 0.0594], ["Si", 0.5004, 0.3338, 0.0588], ["Si", 0.6668, 0.6666, 0.0591], ["Si", 0.8328, 0.9994, 0.0595], ["Si", 0.6673, 0.1668, 0.0591], ["Si", 0.8334, 0.5001, 0.0583], ["Si", 0.9994, 0.8326, 0.0595], ["Si", 0.0003, 0.3341, 0.0588], ["C", 0.1667, 0.5, 0.0738], ["C", 0.3333, 0.8333, 0.0738], ["C", 0.1667, 1.0, 0.0738], ["C", 0.3333, 0.3333, 0.0738], ["C", 0.5, 0.6667, 0.0738], ["C", 0.5, 0.1667, 0.0738], ["C", 0.6667, 0.5, 0.0738], ["C", 0.8333, 0.8333, 0.0738], ["C", 0.6667, 1.0, 0.0738], ["C", 0.8333, 0.3333, 0.0738], ["C", 0.0, 0.6667, 0.0738], ["C", 0.0, 0.1667, 0.0738], ["Si", 0.1667, 0.5, 0.1183], ["Si", 0.3333, 0.8333, 0.1183], ["Si", 0.1667, 1.0, 0.1183], ["Si", 0.3333, 0.3333, 0.1183], ["Si", 0.5, 0.6667, 0.1183], ["Si", 0.5, 0.1667, 0.1183], ["Si", 0.6667, 0.5, 0.1183], ["Si", 0.8333, 0.8333, 0.1183], ["Si", 0.6667, 1.0, 0.1183], ["Si", 0.8333, 0.3333, 0.1183], ["Si", 0.0, 0.6667, 0.1183], ["Si", 0.0, 0.1667, 0.1183], ["C", 0.1667, 0.6667, 0.1331], ["C", 0.3333, 0.0, 0.1331], ["C", 0.1667, 0.1667, 0.1331], ["C", 0.3333, 0.5, 0.1331], ["C", 0.5, 0.8333, 0.1331], ["C", 0.5, 0.3333, 0.1331], ["C", 0.6667, 0.6667, 0.1331], ["C", 0.8333, 0.0, 0.1331], ["C", 0.6667, 0.1667, 0.1331], ["C", 0.8333, 0.5, 0.1331], ["C", 0.0, 0.8333, 0.1331], ["C", 0.0, 0.3333, 0.1331], ["Si", 0.1667, 0.6667, 0.1775], ["Si", 0.3333, 0.0, 0.1775], ["Si", 0.1667, 0.1667, 0.1775], ["Si", 0.3333, 0.5, 0.1775], ["Si", 0.5, 0.8333, 0.1775], ["Si", 0.5, 0.3333, 0.1775], ["Si", 0.6667, 0.6667, 0.1775], ["Si", 0.8333, 0.0, 0.1775], ["Si", 0.6667, 0.1667, 0.1775], ["Si", 0.8333, 0.5, 0.1775], ["Si", 0.0, 0.8333, 0.1775], ["Si", 0.0, 0.3333, 0.1775], ["C", 1.0, 0.5, 0.1921], ["C", 0.1667, 0.8333, 0.1921], ["C", 0.0, 0.0, 0.1921], ["C", 0.1667, 0.3333, 0.1921], ["C", 0.3333, 0.6667, 0.1921], ["C", 0.3333, 0.1667, 0.1921], ["C", 0.5, 0.5, 0.1921], ["C", 0.6667, 0.8333, 0.1921], ["C", 0.5, 1.0, 0.1921], ["C", 0.6667, 0.3333, 0.1921], ["C", 0.8333, 0.6667, 0.1921], ["C", 0.8333, 0.1667, 0.1921], ["Si", 1.0, 0.5, 0.2366], ["Si", 0.1667, 0.8333, 0.2366], ["Si", 0.0, 0.0, 0.2366], ["Si", 0.1667, 0.3333, 0.2366], ["Si", 0.3333, 0.6667, 0.2366], ["Si", 0.3333, 0.1667, 0.2366], ["Si", 0.5, 0.5, 0.2366], ["Si", 0.6667, 0.8333, 0.2366], ["Si", 0.5, 1.0, 0.2366], ["Si", 0.6667, 0.3333, 0.2366], ["Si", 0.8333, 0.6667, 0.2366], ["Si", 0.8333, 0.1667, 0.2366], ["C", 0.1667, 0.6667, 0.2515], ["C", 0.3333, 0.0, 0.2515], ["C", 0.1667, 0.1667, 0.2515], ["C", 0.3333, 0.5, 0.2515], ["C", 0.5, 0.8333, 0.2515], ["C", 0.5, 0.3333, 0.2515], ["C", 0.6667, 0.6667, 0.2515], ["C", 0.8333, 0.0, 0.2515], ["C", 0.6667, 0.1667, 0.2515], ["C", 0.8333, 0.5, 0.2515], ["C", 0.0, 0.8333, 0.2515], ["C", 0.0, 0.3333, 0.2515], ["H", 0.1667, 0.6667, 0.2766], ["H", 0.3333, 0.0, 0.2766], ["H", 0.1667, 0.1667, 0.2766], ["H", 0.3333, 0.5, 0.2766], ["H", 0.5, 0.8333, 0.2766], ["H", 0.5, 0.3333, 0.2766], ["H", 0.6667, 0.6667, 0.2766], ["H", 0.8333, 0.0, 0.2766], ["H", 0.6667, 0.1667, 0.2766], ["H", 0.8333, 0.5, 0.2766], ["H", 0.0, 0.8333, 0.2766], ["H", 0.0, 0.3333, 0.2766], ["O", 0.534, 0.5207, 0.6836], ["Ti", 0.6559, 0.8824, 0.8238], ["O", 0.5271, 0.91, 0.8451], ["O", 0.1469, 0.8284, 0.962], ["O", 0.3224, 0.9136, 0.7921], ["O", 0.1497, 0.5369, 0.9026], ["O", 0.0176, 0.1254, 0.7332], ["Ti", 0.0921, 0.4393, 0.7822], ["O", 0.6537, 0.3118, 0.9606], ["Ti", 0.4463, 0.1929, 0.8484], ["O", 0.8349, 0.1517, 0.6814], ["O", 0.9828, 0.4908, 0.6822], ["O", 0.5423, 0.7043, 0.7322], ["O", 0.8551, 0.1582, 0.9623], ["Al", 0.9475, 0.137, 0.8373], ["Ti", 0.7688, 0.2258, 0.7638], ["O", 0.8358, 0.6897, 0.683], ["Ti", 0.9962, 0.8353, 0.9335], ["O", 0.7675, 0.0551, 0.7433], ["O", 0.7208, 0.3434, 0.7399], ["Ti", 0.3673, 0.682, 0.7219], ["O", 0.3496, 0.8347, 0.7365], ["O", 0.519, 0.6887, 0.9126], ["Al", 0.0006, 0.8267, 0.7085], ["Ti", 0.0029, 0.1554, 0.9418], ["O", 0.9788, 0.6674, 0.7313], ["Ti", 0.5073, 0.8245, 0.934], ["Ti", 0.3199, 0.7514, 0.7839], ["O", 0.9767, 0.3116, 0.8463], ["O", 0.9597, 0.8339, 0.8567], ["O", 0.8342, 0.0617, 0.8028], ["Al", 0.1993, 0.1831, 0.8031], ["O", 0.6063, 0.1338, 0.7843], ["O", 0.1166, 0.136, 0.8422], ["O", 0.5, 0.7637, 0.7931], ["O", 0.6404, 0.5407, 0.7385], ["O", 0.8461, 0.8459, 0.7292], ["Ti", 0.5445, 0.3555, 0.7194], ["O", 0.533, 0.5233, 0.8049], ["O", 0.3551, 0.3129, 0.7314], ["O", 0.5006, 0.0055, 0.9622], ["O", 0.1513, 0.3072, 0.9612], ["O", 0.2574, 0.5706, 0.7547], ["Ti", 0.4693, 0.964, 0.8821], ["O", 0.9791, 0.3901, 0.7446], ["O", 0.0642, 0.0222, 0.7853], ["O", 0.1635, 0.9846, 0.7261], ["O", 0.6544, 0.5545, 0.8925], ["O", 0.3219, 0.6525, 0.6815], ["O", 0.8209, 0.8177, 0.9136], ["Ti", 0.6067, 0.528, 0.8482], ["Ti", 0.649, 0.6383, 0.929], ["O", 0.9996, 0.9951, 0.9636], ["O", 0.5282, 0.5104, 0.9605], ["Al", 0.4272, 0.0907, 0.7784], ["O", 0.1516, 0.3149, 0.7937], ["O", 0.8435, 0.3933, 0.8819], ["Ti", 0.8434, 0.0221, 0.7073], ["O", 0.3283, 0.1514, 0.682], ["Ti", 0.3305, 0.9812, 0.7106], ["Ti", 0.8985, 0.9798, 0.7684], ["O", 0.0289, 0.5254, 0.9605], ["O", 0.0009, 0.9965, 0.6814], ["O", 0.0996, 0.0102, 0.9082], ["O", 0.4677, 0.9893, 0.682], ["O", 0.1669, 0.6065, 0.8054], ["O", 0.814, 0.9889, 0.8581], ["O", 0.7544, 0.7996, 0.7886], ["Ti", 0.1215, 0.9871, 0.8671], ["O", 0.8323, 0.6857, 0.9605], ["O", 0.3308, 0.6957, 0.961], ["O", 0.3011, 0.0034, 0.8578], ["O", 0.9848, 0.2082, 0.9032], ["O", 0.6517, 0.7277, 0.8487], ["O", 0.6189, 0.2018, 0.8434], ["Ti", 0.5934, 0.6451, 0.7735], ["O", 0.0395, 0.7215, 0.9107], ["O", 0.65, 0.3458, 0.684], ["O", 0.343, 0.8235, 0.9087], ["Al", 0.8062, 0.8319, 0.873], ["O", 0.1747, 0.306, 0.6824], ["O", 0.4858, 0.147, 0.8983], ["Ti", 0.1574, 0.6653, 0.9318], ["Ti", 0.9068, 0.4862, 0.7207], ["O", 0.6461, 0.825, 0.9627], ["O", 0.6889, 0.8408, 0.6822], ["Ti", 0.9986, 0.3734, 0.8874], ["O", 0.3525, 0.1629, 0.9614], ["O", 0.3688, 0.1853, 0.8046], ["O", 0.442, 0.3511, 0.858], ["O", 0.879, 0.3527, 0.7978], ["O", 0.6117, 0.9819, 0.9069], ["O", 0.7489, 0.4966, 0.8343], ["Al", 0.6764, 0.6835, 0.7063], ["Ti", 0.8005, 0.3588, 0.8391], ["O", 0.1553, 0.837, 0.6819], ["Ti", 0.1913, 0.1813, 0.7109], ["Ti", 0.5013, 0.162, 0.941], ["O", 0.4461, 0.1366, 0.7376]]}, "definitions": "The barrier for holes is the channel's valence edge less the insulator's, and that for electrons is the insulator's conduction edge less the channel's. By our own rule, the glass's valence edge passes over one filled level for every 20 anions, which in oxides usually puts it 0.2 to 0.7 eV under the highest, and with nitrogen can put it further. Its conduction edge passes over up to as many empty levels that are spread over fewer than ten atoms.", "run_times": ["r²SCAN and HSE06 on the channel's crystal (8 atoms): 8 s on 16 vCPUs (Intel Xeon).", "melt, quench and vibrations of the glass with PET-MAD, 6 runs (116 atoms): 2,775 to 2,867 s each on 4 vCPUs (AMD EPYC).", "r²SCAN relaxation of the glass in the DFT code, 6 runs (116 atoms): 217 to 786 s each on 16 vCPUs (AMD EPYC, Intel Xeon).", "levels of the glass in the DFT code, once with HSE06 and twice with dielectric-dependent PBE0, 6 runs (116 atoms): 371 to 501 s each on 16 vCPUs (AMD EPYC, Intel Xeon).", "melt and quench of the insulator on the channel with PET-MAD, 10 runs (267 atoms): 1,527 to 2,551 s each on 16 vCPUs (AMD EPYC).", "r²SCAN relaxation of the stack in the DFT code, 10 runs (363 atoms): 159 to 641 s each on 16 vCPUs (AMD EPYC, Intel Xeon)."]}